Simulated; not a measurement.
{"series": "The slip by 1/2[1 -1 1] on (1 1 0) in bcc crystals", "what_changes": "the crystal", "about": "These values are gathered from the members' own records, and the series may have further members that aren't given here. A pair of members is compared in the methods that have both. The methods disagree on it if two put it in opposite orders, each by more than any stated margin, and it's otherwise too close to tell if one is within that margin. Signs are counted likewise. A percentage is null where the mean size is within the margin. Agreement between methods doesn't show that they're right.", "quantities": [{"quantity": "the highest energy on the straight path, in mJ/m²", "methods_and_checks": [{"for": ["V", "Nb", "Mo", "Ta", "W"], "about": "r²SCAN relaxed a member in the DFT code, with plane waves and PAW, and any other functional is a single point on that structure, scaled to its own volume but for HSE06 and TASK. The energy of slip hasn't been checked against measurements."}, {"for": ["Fe"], "about": "The energy of slip hasn't been checked against measurements."}], "members": [{"member": "V", "r2SCAN": 714.0, "PBEsol": 746.0, "RPBE": 669.0, "LDA": 757.0}, {"member": "Fe"}, {"member": "Nb", "r2SCAN": 670.0, "PBEsol": 706.0, "RPBE": 633.0, "LDA": 720.0}, {"member": "Mo", "r2SCAN": 1555.0, "PBEsol": 1489.0, "RPBE": 1373.0, "LDA": 1493.0}, {"member": "Ta", "r2SCAN": 765.0, "PBEsol": 763.0, "RPBE": 695.0, "LDA": 767.0}, {"member": "W", "r2SCAN": 1942.0, "PBEsol": 1816.0, "RPBE": 1700.0, "LDA": 1814.0}]}]}